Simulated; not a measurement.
{"formula": "CsBiSnTe3", "space_group": "P2_1/m", "property": "Bader charges", "method": {"name": "r²SCAN+rVV10, with Bader's analysis of the density", "program": "our DFT code", "known_error": "In our tests on over 100 crystals, our DFT code's and VASP's mean charges of an element differed by 0.01 e in the median, and by about 0.3 e at most, in perchlorates, where our DFT code's match a calculation with all the electrons."}, "notes": ["A Bader charge is not an oxidation state: in a salt it's usually smaller, and in an alloy it also counts how the atoms share the space.", "Our own script averages the atoms' charges, and gives any maximum of the density on a bond between two like atoms of a non-metal or metalloid to those atoms.", "The values leave out spin–orbit coupling.", "The remaining notes are on the crystal's structure and ground state.", "The ground state's two gaps alone don't show whether spin–orbit coupling has inverted the bands.", "Without spin–orbit coupling, the gap in r²SCAN+rVV10 of a compound of Pb, Bi or Po can be far wider than the real one, as it is in PbTe and Bi₂Te₃.", "With spin–orbit coupling a gap in r²SCAN+rVV10 is usually too narrow, unless the bands are inverted, so it needn't be nearer the real one than the gap without."], "values": {"mean_charges_e": {"Cs": 0.77, "Bi": 0.87, "Sn": 0.5, "Te": -0.72}, "mean_basin_volumes_Å3": {"Cs": 39.9, "Bi": 26.0, "Sn": 27.6, "Te": 47.4}}, "structure": {"cell": {"a": 9.727, "b": 4.436, "c": 12.238, "beta": 111.62}, "sites": [["Cs", "2e", 0.2281, 0.25, 0.2774], ["Bi", "2e", 0.6298, 0.25, 0.1548], ["Sn", "2e", 0.1256, 0.25, 0.5516], ["Te", "2e", 0.1218, 0.25, 0.7835], ["Te", "2e", 0.6116, 0.25, 0.9011], ["Te", "2e", 0.6588, 0.25, 0.4256]], "relaxed_in": "r²SCAN+rVV10", "starting_structure": "a calculated one from the Alexandria database"}, "ground_state": {"method": "r²SCAN+rVV10", "program": "our DFT code", "energy_above_hull_meV_per_atom": 0, "magnetic_order": "none"}, "notes_on_the_results": {"notes": ["The basins leave out 4% of the cell, where the density is under 0.001 electrons per bohr³."]}, "run_times": {"this_property": ["Our DFT code, r²SCAN+rVV10 single point with Bader charges (12 atoms, 72 k-points): 27 s on 16 vCPUs (Intel Xeon)."]}}